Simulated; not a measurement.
{"formula": "Cd3O2S", "space_group": "Cc", "property": "elastic stiffness", "method": {"name": "r²SCAN, from the stresses under strains of about 1% with the atoms relaxed, at 0 K", "program": "dft", "known_error": "In our tests of r²SCAN on semiconductors and insulators without moments, the bulk modulus was typically 6% from the measured one (167 crystals), and the shear modulus 4%, mostly too high (57)."}, "notes": ["The constants are the independent ones, in Voigt's notation, with x along a and y in the plane of a and b.", "The first three moduli are a polycrystal's, as Hill's means of Reuss's and Voigt's bounds, and they give the sound speeds and the Debye temperature. The hydrostatic bulk modulus is a single crystal's, in the limit of zero pressure. The minimum conductivity is Cahill's estimate of what vibrations alone would carry in the same solid fully disordered, at high temperature, and isn't the crystal's.", "An elastically stable crystal can still have unstable vibrations.", "The remaining notes are on the crystal's structure and ground state.", "The gap of an oxide of Zn, Cd, In or tetravalent Sn in r²SCAN is often half the real one."], "caution": "Some of these results are doubtful; see the notes after them.", "values": {"bulk_modulus_GPa": 87.8, "shear_modulus_GPa": 16.0, "young_modulus_GPa": 45.2, "poisson_ratio": 0.41, "elastically_stable": true, "elastic_constants_GPa": {"C11": 119, "C12": 78.3, "C13": 67.1, "C22": 119, "C23": 72.0, "C33": 118, "C44": 15.4, "C55": 12.9, "C66": 21.6, "C15": 10.8, "C25": -8.0, "C35": -1.2, "C46": -10.2}, "density_g_per_cm3": 5.91, "hydrostatic_bulk_modulus_GPa": 87.6, "bulk_modulus_bounds_GPa": [87.6, 87.9], "shear_modulus_bounds_GPa": [12.7, 19.2], "universal_anisotropy_index": 2.6, "bulk_over_shear_modulus": 5.49, "young_moduli_along_x_y_z_GPa": [44.0, 44.0, 68.3], "linear_compressibilities_along_x_y_z_per_TPa": [4.05, 3.06, 4.31], "longitudinal_sound_speed_km_per_s": 4.3, "transverse_sound_speed_km_per_s": 1.64, "mean_sound_speed_km_per_s": 1.87, "debye_temperature_K": 209, "minimum_lattice_thermal_conductivity_W_per_m_K": 0.6}, "structure": {"cell": {"a": 6.493, "b": 11.371, "c": 6.449, "beta": 108.76}, "sites": [["Cd", "4a", 0, 0.0804, 0], ["Cd", "4a", 0.0561, 0.2263, 0.5059], ["Cd", "4a", 0.0568, 0.3956, 0.0427], ["O", "4a", 0.4116, 0.2587, 0.6427], ["O", "4a", 0.4101, 0.4185, 0.1387], ["S", "4a", 0.4112, 0.0903, 0.1324]], "relaxed_in": "r²SCAN", "starting_structure": "a calculated one from the Alexandria database"}, "ground_state": {"method": "r²SCAN", "program": "dft", "energy_above_hull_meV_per_atom": 88, "magnetic_order": "none"}, "notes_on_the_results": {"notes": ["The crystal is so anisotropic that its polycrystal's shear modulus, and what follows from that, is only a rough guide."]}, "run_times": {"this_property": ["r²SCAN relaxation in a fixed cell for the elastic constants, 8 runs (12 atoms, 11×11×11 k-mesh): from 4.3 min to 8.1 min (both of those: 5 steps) on 16 vCPUs (AMD EPYC), summing to 47 min."]}}